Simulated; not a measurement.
{"formula": "CdZnS2", "space_group": "Pna2_1", "property": "point defect", "of": {"defect": "Li on Zn's site"}, "method": {"name": "HSE06 supercell at one k-point, with the atoms held where r²SCAN left them after a search in PBEsol, and corrected for its size", "program": "VASP 6.6.1, with our DFT code for the band gap and the permittivities, and pydefect 0.10.1 for the correction", "known_error": "Only two deep acceptors' levels were checked, which were 0.06 and 0.13 eV deeper than measured; it binds localised holes less deeply than our study in r²SCAN, by up to 2 eV in the widest gaps."}, "notes": ["Charges from +3 to −1 were calculated, in a supercell of 48 atoms whose images lie 9.5 Å apart. There, at one mean-value k-point, away from Γ, VASP relaxed 19 defect structures with PBEsol, and then, with r²SCAN, the best at each charge that the defect held. A relaxation stops, often at its first step in the second functional, once it is predicted to gain under 4 meV more in the first or 8 meV in the second, and that gain is counted. One that runs out of steps may have up to 50 meV left. The size correction (after Kumagai and Oba) uses a static permittivity of 8.6 to 9.2 by axis.", "This Li has no valence electron left to give once the defect's charge is −1, so at +1 the further holes are on the host's atoms. Only the nearest neighbours are listed, so longer bonds may be left out.", "The remaining notes are on the crystal's structure and ground state.", "The gap in r²SCAN is typically 20 to 30% too narrow, by our tests."], "caution": "Some of these results are doubtful; see the notes after them.", "structure": {"cell": {"a": 6.866, "b": 7.988, "c": 6.5}, "sites": [["Cd", "4a", 0.0876, 0.1235, 0], ["Zn", "4a", 0.0781, 0.6261, -0.0003], ["S", "4a", 0.0678, 0.6115, 0.6402], ["S", "4a", 0.097, 0.1386, 0.6083]], "relaxed_in": "r²SCAN", "starting_structure": "a calculated one from the Alexandria database"}, "values": {"host_band_gap_eV": 2.69, "stable_charges": null, "transition_levels": [{"charges": "+1/-1", "above_valence_band_eV": null, "below_conduction_band_eV": null}]}, "ground_state": {"method": "r²SCAN", "program": "our DFT code", "energy_above_hull_meV_per_atom": 6, "magnetic_order": "none"}, "notes_on_the_results": {"notes": ["VASP then ran HSE06 on four of the defect's structures and on the perfect cell, with the atoms held. Those are the states that were stable in r²SCAN or might become so, and the hybrid hasn't tested any other charge. The valence-band top is the perfect cell's highest level, moved by r²SCAN's step from its k-point to the true top, and the gap of 2.7 eV is HSE06's by our DFT code.", "As the Fermi level rises through the gap, the defect's charge seems to go from +1 to −1. (+1/−1) isn't settled: at a charge of 0, the study in r²SCAN, with self-interaction taken out, traps its hole, and the hybrid binds it less than that study does, and by under 0.6 eV if at all, on a structure from that study. Whatever that state's energy, the charges +1 and −1 cross 0.18 eV above the valence-band top and 2.51 eV below the conduction-band bottom, so the acceptor level is at least that deep. The charge of +1 may not be stable at all, since the state at a charge of 0 may lie lower.", "Counting from the valence-band top, the study from r²SCAN's energies, in the same gap, has (0/−1) at 0.40 eV. That study's energy at a charge of 0 isn't plain r²SCAN's, whose self-interaction tends to spread a carrier. The trapped hole's energy is taken from its orbital, as calculated in the same structure without that carrier.", "At a charge of −1, it has 4 S at 2.39 Å, where Zn had 4 S at 2.34 Å. At a charge of +1, it has 4 S at 2.26 to 2.37 Å, where Zn had 4 S at 2.34 Å, and lies 0.6 Å off the site, and one S atom has moved 1.0 Å off its site, and two S have formed a bond of 2.12 Å.", "With self-interaction taken out, the study in r²SCAN traps a hole 0.40 eV from the valence-band top, at a charge of 0. Methods can differ by half an eV or more on such a carrier, even on one structure.", "These further numbers aren't settled. A state at a charge of 0 isn't counted, since a carrier is bound less than in r²SCAN with its self-interaction taken out. If it is counted, then by HSE06's own states, at +2, +1, 0 and −1, the metastable (0/−1) lies 0.16 eV above the valence-band top. The energy of so spread a hole depends on the cell. At its one k-point, the perfect crystal's highest filled level lies 0.21 eV below the valence-band top, and the hole gains up to 0.12 eV by exchange with itself.", "No starting structure put a second hole into the first one's distortion, so a state with two may lie lower than any here, which would deepen its level or add one.", "HSE06 often makes so wide a gap too narrow, by a few tenths of an eV or, in the widest, by over 2 eV, so levels may lie further from one edge or both than is given, and one just inside the true gap may be missed."]}, "run_times": {"this_property": ["Our DFT code, r²SCAN single point (16 atoms, 36 k-points): 22 s on 4 vCPUs (AMD EPYC).", "Our DFT code, HSE06 single point (16 atoms, 36 k-points): 91 s on 16 vCPUs (AMD EPYC).", "Our DFT code, r²SCAN single point with band energies (16 atoms, 54 k-points, bands at 4 k-points): 28 s on 4 vCPUs (AMD EPYC).", "Our DFT code, r²SCAN DFPT Γ-point phonons, permittivity and Born charges with their ground state (16 atoms, 48 k-points, 150-point k-mesh for the density and further k-points of its own for the field's response): 2.8 min on 16 vCPUs (AMD EPYC).", "pydefect, finite-size charge corrections, 29 runs: 2 to 3 s each on 4 vCPUs (AMD EPYC), summing to 64 s.", "Its runs, timed or not, include those on the perfect crystal, and the semilocal search for the defect's structures."]}}